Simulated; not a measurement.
{"material": "amorphous La₄₁Ti₃₂Hf₂₇ oxide", "nominal_atomic_percent": {"Hf": 9.66, "La": 14.67, "O": 64.22, "Ti": 11.45}, "how_its_cells_were_made": "The learned potential PET-MAD-S 1.6 cooled 6 melts of about 100 atoms (starting temperature 4000 to 4400 K) at 89 to 98 K/ps, with its pressure corrected to DFT's, to 45% of their starting temperature, and then to 300 K in a few ps. VASP, in r²SCAN+rVV10 without spin, then relaxed each glass's atoms and volume at 0 K. Springs kept the hot anions from pairing. So fast a quench leaves more disorder than a real glass has, and the composition may really crystallise or unmix.", "cell": "Number 4 of 6. One cell's values scatter about the glass's.", "atoms_in_the_cell": {"Hf": 10, "La": 14, "O": 63, "Ti": 11}, "structure": {"method": "A learned potential's quench, last relaxed in r²SCAN+rVV10 by our DFT code.", "cubic_cell_side_angstrom": 11.003, "positions_angstrom": {"Hf": [[7.78, 7.2, 7.52], [3.81, 5.04, 3.21], [8.91, 4.29, 9.88], [5.42, 1.67, 3.51], [2.41, 0.52, 9.37], [2.31, 7.66, 9.11], [4.81, 1.96, 0.09], [1.57, 5.45, 1.17], [1.65, 3.92, 9.45], [10.58, 5.77, 7.25]], "La": [[7.42, 10.75, 5.58], [0.68, 4.08, 4.55], [7.43, 4.12, 5.62], [10.45, 9.42, 8.0], [3.27, 10.54, 5.67], [5.23, 7.65, 5.03], [5.27, 5.57, 8.97], [9.39, 7.12, 3.94], [8.27, 0.79, 0.39], [5.42, 9.96, 8.79], [8.26, 7.82, 10.87], [3.47, 3.05, 6.75], [1.28, 1.83, 1.68], [6.63, 4.5, 1.5]], "O": [[4.18, 0.04, 10.6], [0.12, 8.66, 4.04], [2.7, 7.99, 5.01], [0.48, 0.0, 9.47], [7.22, 8.43, 4.1], [1.66, 5.88, 10.19], [0.59, 0.43, 3.6], [0.84, 2.14, 5.86], [3.84, 1.22, 1.91], [9.4, 9.79, 10.29], [2.15, 3.98, 2.64], [6.19, 6.53, 0.41], [0.39, 6.21, 5.33], [3.77, 5.21, 1.08], [8.33, 9.02, 6.98], [3.62, 0.93, 7.77], [10.92, 5.68, 2.38], [8.69, 3.18, 0.68], [8.41, 4.84, 3.17], [3.09, 5.21, 5.08], [9.85, 3.82, 6.33], [5.89, 3.39, 7.35], [0.69, 8.42, 10.06], [1.25, 2.21, 8.4], [2.42, 6.91, 2.39], [1.96, 10.75, 0.48], [5.31, 3.81, 3.51], [3.94, 7.31, 10.26], [6.94, 2.0, 4.76], [5.13, 6.51, 2.9], [1.02, 10.32, 6.33], [8.33, 0.06, 2.71], [6.28, 1.05, 9.99], [2.8, 9.94, 3.12], [6.26, 6.21, 6.48], [8.49, 2.48, 8.97], [3.49, 4.14, 8.77], [0.95, 7.39, 7.5], [5.81, 10.67, 3.53], [8.94, 5.61, 0.43], [5.24, 9.55, 6.38], [6.63, 7.92, 9.01], [10.58, 4.27, 8.8], [0.59, 3.81, 0.37], [6.95, 9.71, 0.79], [9.59, 10.42, 4.74], [7.69, 5.28, 8.73], [5.85, 3.56, 10.3], [2.77, 2.31, 10.54], [6.74, 0.71, 7.57], [4.48, 8.85, 1.41], [1.44, 4.75, 7.18], [2.89, 9.56, 8.73], [6.2, 2.09, 1.59], [3.48, 6.86, 7.49], [8.98, 8.7, 2.2], [9.55, 7.09, 8.54], [10.44, 0.29, 1.26], [8.89, 6.18, 6.08], [9.83, 0.95, 6.91], [0.57, 9.05, 1.73], [3.89, 1.63, 4.83], [10.48, 2.98, 2.87]], "Ti": [[1.7, 8.46, 3.18], [10.19, 10.18, 2.87], [10.68, 2.47, 7.34], [3.54, 10.42, 1.4], [9.7, 4.29, 1.92], [7.2, 9.65, 2.57], [0.19, 9.89, 0.02], [6.72, 2.19, 8.55], [0.01, 0.41, 5.36], [4.56, 7.07, 1.0], [2.2, 6.61, 6.18]]}}, "density": {"method": "The volume that VASP's r²SCAN+rVV10 gave after the learned potential's quench.", "known_error": "It was 4% from the measured density (root mean square) in 45 oxide glasses and dense films.", "g_per_cm3": 6.56}, "thermal_conductivity": {"method": "Calculated by the harmonic theory of Allen and Feldman, in r²SCAN+rVV10 without spin, by our plane-wave PAW DFT code. That relaxed the cell's atoms again at its volume, to 0.003 eV/Å, and found its force constants by perturbation theory, at 500 eV and Γ. They were interpolated to 4×4×4 wavevectors, with the long-ranged forces of the Born charges. A mode's diffusivity sums its couplings to the others by the heat flux, and we gave that sum's delta function a Gaussian's standard deviation of 1.1 meV, which is four spacings of the lower half of the modes. The modes have Bose–Einstein statistics, and the structure is frozen at every temperature. Anharmonicity, the long free paths of sound waves, any electrons' heat and a film's interfaces are left out.", "known_error": "It usually reads low, and it failed its check on films. For about 55 bulk oxide glasses at room temperature, it gave a median 0.8 of the measured value, and 0.65 to 1.1 for eight in ten. About a quarter of those were measured as diffusivities, which we multiplied by our own heat capacities. For 19 oxide and nitride films the median was 0.8 too, but that range was 0.5 to 1.6, and it predicted the changes between one laboratory's films no better than assuming none. In–Zn and In–Ga–Zn oxides read 0.45 to 0.75, and no oxide of Hf or Zr could be checked. Other temperatures are nearly unchecked, and the cold values can be much lower still, as Si₃N₄'s was at 100 K.", "at_300_k_w_per_m_k": 0.826, "along_x_y_and_z_at_300_k_w_per_m_k": [0.81, 0.838, 0.829], "by_temperature_w_per_m_k": {"100 K": 0.413, "150 K": 0.568, "200 K": 0.684, "250 K": 0.767, "300 K": 0.826, "400 K": 0.898, "500 K": 0.938, "600 K": 0.962}}, "dielectric_response": {"method": "Perturbation theory in r²SCAN+rVV10 by our DFT code, on a shifted 2×2×2 mesh, with the ions' part from the harmonic modes at Γ. One soft mode can dominate that part in a cell.", "known_error": "These weren't themselves checked against measurements. In 356 oxide cells both constants were a median 2% above those of a method in VASP, whose static constant erred by about 25% against measured oxides. That one was 1.6 to 1.8 times too high for five of nine films with much La or Zr, and only 0.4 to 0.6 of the four highest measured constants, those of Nb₂O₅, SrTa₂O₆, LaLuO₃ and a bismuth borate.", "electronic_dielectric_constant": 4.53, "static_dielectric_constant": 24.7, "mean_born_charges_e": {"Hf": 4.84, "La": 4.31, "O": -2.53, "Ti": 4.62}}, "run_times": ["r²SCAN+rVV10 relaxation, perturbation theory with a field and Allen–Feldman sums in our DFT code (98 atoms): 658 s on 16 vCPUs (AMD EPYC)."]}